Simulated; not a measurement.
{"property": "capture of carriers at a defect's level", "host": "silicon", "formula": "Si", "space_group": "Fd-3m", "defect": "Sn on a site of Si next to an interstitial H", "symbol": "Sn_Si–H_i", "level": "(+1/0)", "method": "Every value is calculated by DFT, and not measured, in our plane-wave PAW DFT code. Each is under its method's name: the screened hybrid HSE06; DD-r²SCAN, which is r²SCAN with a share of 1/ε∞ = 0.089 of unscreened exact exchange; the middle-range hybrid HISS; or plain r²SCAN, whose gap is too narrow. The cell has 216 sites, on r²SCAN's lattice, with a shifted 2×2×2 k-mesh and smooth cutoffs centred on 480 eV (HSE06 and HISS) and 510 eV (DD-r²SCAN and r²SCAN). Each charge's start came from a search of many sites, shapes and spins in r²SCAN and HSE06, on an earlier build. HSE06 relaxed those starts. To find two states that a downhill path joins, one charge's structure is then given the other charge and relaxed. Each method relaxed both states at those spins, and followed each along the line through the minima, with closed shells kept unpolarised. Lower electronic states were searched for at both minima's structures, and not at the other points. The points take a looser SCF tolerance than the default, which moved a test's energy by under 0.2 meV. Where the carrier leaves its orbital on the defect, the difference of the two curves is extended as a straight line. Levels have Kumagai and Oba's correction (Phys. Rev. B 89, 195205), and count from that method's own band edges. Cross-sections follow Alkauskas, Yan and Van de Walle (Phys. Rev. B 90, 075202), on each method's anharmonic curves. All take HSE06's electron–phonon coupling with the bands within 26 meV of the edge, uncorrected for the cell's charge, and a point charge's Sommerfeld factor at HSE06's harmonic mean mass. That analysis is by our own code. There is no spin–orbit coupling, dispersion term, vibrational entropy or narrowing of the gap by vibrations.", "lab_check": {"result": "This kind missed most of the marks that were set before it was compared with measurements. Only its levels passed. The figures are HSE06's, mostly for Si, Ge and GaN, and no gate oxide or silicon nitride was checked.", "levels": "Passed in HSE06 and DD-r²SCAN, and missed in the other two. 55 of 57 were found, and missed by 0.13 eV on average (10% of the gap), and by up to 0.67. DD-r²SCAN's missed by 0.13, HISS's by 0.18 and r²SCAN's by 0.28. Differences within a host missed by 0.14 eV, which is 90% of their mean size, though those over 0.2 eV had the right sign in 93% of pairs. The only three in oxides (Ga₂O₃ and ZnO) were all about 0.4 eV too shallow (34 to 71% of their depth). HSE06's gaps of GaN and AlN are 8% too narrow, and the other hybrids' 5 to 16% too wide. Oxides' gaps may be further off.", "relaxation_energies": "Missed. 20 were too large by 0.17 eV on average (53% of the measured mean), as an offset and not a factor, and the other hybrids' were larger still. In GaN about 0.07 eV of that comes from how the measured ones are defined. Changes within a host were good to 28%, and those over 0.1 eV had the right sign in 96% of pairs. Ten phonon energies were 37% too low, largely as they leave out the ions beyond the cell.", "light": "Missed. All 16 energies were too low, by 0.45 eV on average (17%; DD-r²SCAN's missed by 12% and HISS's by 11%) and by up to 1.3 in ZnO, though changes over 0.2 eV within a host all had the right sign. Ten widths in GaN were within 11% on average, but their order was unreliable.", "cross_sections": "Missed badly. 30 of 44 got a value. The 16 that release under three times their relaxation energy were off by a median factor of 10, and by up to 10⁵. The other 14 were off by a median factor of about 6,000, and by up to 10¹⁰ or more, nearly all too low, as were all 7 at attractive centres.", "barriers": "Missed. The cross-sections' own had a value for only 11, which missed by 0.02 eV on average, or as much as their size. Of the 16 classical barriers on the curves, 8 were under 0.1 eV, and the rest were 0.12 to 2.3 eV. So a high barrier or a small cross-section here doesn't show that the real capture is slow."}, "known_error": "A random sample, of 69 levels of 25 defects, was repeated in HSE06 in a cell about twice as large, at one k-point. In gaps over 2 eV the levels moved by 0.3% of the gap on average, the relaxation energies by 1.5% of their mean and the barriers by 5% of theirs. In narrower gaps those were 1.3%, 7% and 27%, the last mostly in a few cases. Cross-sections typically moved under twofold, but at worst by over 10⁵ (in Ge). By the later, fuller set of those repeats, about one in nine distances between the minima, and one in seven Huang–Rhys factors, moved by 10% or more. Searching 26 crossings in all coordinates changed their barriers by about 20% of their mean, and lowered 5 by over 0.1 eV. In a small cell, VASP's HSE06 repeated 172 sums of the two relaxation energies to 0.3% of their mean in the wider gaps, and to 0.5% in the narrower. In one more it ended in another electronic state, and was 55% higher. A barrier that rests on an extended curve is rough. Searching 61 defects again, with three times the random moves, found a lower state at 7 of their 183 stable charges (4%).", "definitions": "Q is the mass-weighted distance along the straight line from the higher charge's minimum (x = 0) to the lower's (x = 1). A charge's relaxation energy is its energy at the other's structure above its own minimum. Its phonon energy is from the cell's curvature along Q about that minimum, and its Huang–Rhys factor counts the phonons in its relaxation. A barrier on the curves is the least classical energy at which the two states meet, with the carrier at its band's edge. Tunnelling or a crossing off the line can make a real activation energy far lower, and a repulsive centre's field adds to it. Marcus's is (released − λ)²/4λ, for the mean relaxation energy λ, where the two are within twofold. A capture is inverted if it releases more than the final charge's relaxation energy. Light's energies are vertical ones, between the level and that band's edge. They're given where they lie in the gap and both charges keep the carrier on the defect, and don't show that it glows. A width is at half height, for a Gaussian. It takes one vibration along the line for all those in the cell, and so is narrower than they would give wherever soft and stiff ones both take part. A cross-section is for direct capture by many phonons alone, into one final structure, and is the coefficient over √(3kT/m), with the density-of-states mass. It leaves out capture through excited or hydrogen-like states, other vibrations, Auger capture and light, so a real one can be far larger. The carrier is taken to be in its band, though many oxides trap holes by themselves. A host's atom between the sites, with an empty site beside it, has sometimes just swung aside by about 1 Å, with its bonds whole. A small v is a vacancy.", "notes_with_values_in_HSE06_unless_they_name_another_method": ["Some of these results are doubtful; see the notes after them."], "band_gap_eV": {"HSE06": 1.14, "DD-r²SCAN": 1.15, "HISS": 1.42, "r²SCAN": 0.77}, "level_above_valence_band_eV": {"HSE06": 1.05, "DD-r²SCAN": 1.01, "HISS": 1.32, "r²SCAN": 0.73}, "distance_between_the_minima_u½Å": {"HSE06": 2.39, "DD-r²SCAN": 2.02, "HISS": 2.32, "r²SCAN": 1.47}, "longest_move_of_an_atom_Å": {"HSE06": 0.44, "DD-r²SCAN": 0.4, "HISS": 0.36, "r²SCAN": 0.41}, "states": [{"charge": 1, "net_spin_μB": 0, "structure_in_HSE06": "One Sn lies 0.48 Å from a 4-fold site of Si, with 1 H at 1.84 Å and 3 Si at 2.50 to 2.52 Å. One H lies between the sites, with 1 Si at 1.53 Å and 1 Sn at 1.84 Å. Those two atoms are 1.84 Å apart.", "relaxation_energy_eV": {"HSE06": 0.08, "DD-r²SCAN": 0.06, "HISS": 0.1, "r²SCAN": 0.03}, "phonon_energy_meV": {"HSE06": 11, "DD-r²SCAN": 12, "HISS": 12, "r²SCAN": 13}, "Huang_Rhys_factor": {"HSE06": 6.8, "DD-r²SCAN": 5.3, "HISS": 8.0, "r²SCAN": 2.0}}, {"charge": 0, "net_spin_μB": 1, "structure_in_HSE06": "One Sn lies 0.68 Å from a 4-fold site of Si, with 1 H at 1.93 Å and 3 Si at 2.50 Å. One H lies between the sites, with 1 Si at 1.51 Å. Those two atoms are 1.93 Å apart.", "relaxation_energy_eV": {"HSE06": 0.06, "DD-r²SCAN": 0.05, "HISS": 0.06, "r²SCAN": 0.03}, "phonon_energy_meV": {"HSE06": 13, "DD-r²SCAN": 14, "HISS": 12, "r²SCAN": 16}, "Huang_Rhys_factor": {"HSE06": 4.7, "DD-r²SCAN": 3.8, "HISS": 5.3, "r²SCAN": 1.9}}], "electron_capture": {"reaction": "Sn_Si–H_i(+1) + e⁻ → Sn_Si–H_i(0)", "centre": "attractive", "energy_released_eV": {"HSE06": 0.09, "DD-r²SCAN": 0.14, "HISS": 0.11, "r²SCAN": 0.04}, "barrier_rests_on_an_extended_curve_in": "HSE06, DD-r²SCAN and HISS", "barrier_on_the_curves_eV": {"HSE06": 0.01, "DD-r²SCAN": 0.1, "HISS": 0.02, "r²SCAN": 0.0}, "Marcus's_barrier_eV": {"HSE06": 0.0, "DD-r²SCAN": 0.03, "HISS": 0.0, "r²SCAN": 0.0}, "emitted_light_eV": {"DD-r²SCAN": 0.08}, "its_width_at_0_K_eV": {"DD-r²SCAN": 0.04}, "absorbed_light_that_frees_the_carrier_eV": {"HSE06": 0.17, "DD-r²SCAN": 0.2, "HISS": 0.2, "r²SCAN": 0.07}, "no_cross_section": "No usable electron–phonon coupling was obtained."}, "hole_capture": {"reaction": "Sn_Si–H_i(0) + h⁺ → Sn_Si–H_i(+1)", "centre": "neutral", "energy_released_eV": {"HSE06": 1.05, "DD-r²SCAN": 1.01, "HISS": 1.32, "r²SCAN": 0.73}, "barrier_rests_on_an_extended_curve_in": "HSE06, DD-r²SCAN, HISS and r²SCAN", "barrier_on_the_curves_eV": {"HSE06": "over 1.7", "DD-r²SCAN": "over 1.6", "HISS": "over 2.5", "r²SCAN": "over 1.4"}, "Marcus's_barrier_eV": {"HSE06": "over 2.5", "DD-r²SCAN": "over 2.5", "HISS": "over 2.5", "r²SCAN": "over 2.5"}, "emitted_light_eV": {"HSE06": 0.97, "DD-r²SCAN": 0.95, "HISS": 1.22, "r²SCAN": 0.7}, "its_width_at_0_K_eV": {"HSE06": 0.07, "DD-r²SCAN": 0.06, "HISS": 0.09, "r²SCAN": 0.04}, "absorbed_light_that_frees_the_carrier_eV": {"HSE06": 1.11, "DD-r²SCAN": 1.06, "HISS": 1.38, "r²SCAN": 0.76}, "direct_multiphonon_cross_section_at_300_K_cm²": {"HISS": "under 1e-24"}, "in_HSE06": {"coupling_eV_per_u½Å": 0.002, "coupling_taken_at": "Sn_Si–H_i(+1)", "Sommerfeld_factor_at_300_K": 1.0}}, "agreement_between_methods": {"the_level_lies": {"in the gap's upper half": "HSE06, DD-r²SCAN, HISS and r²SCAN"}, "the_electron's_capture_is": {"inverted": "HSE06, DD-r²SCAN, HISS and r²SCAN"}, "the_hole's_capture_is": {"inverted": "HSE06, DD-r²SCAN, HISS and r²SCAN"}, "range_of_λ_among_the_hybrids_as_percent_of_its_mean": 35}, "atoms_in_HSE06": {"orbital_that_takes_the_carrier": "By Löwdin's projections at x = 0.5 and one k-point, which can make like atoms differ, it has 22% on Sn1 (mostly p) and 9% on Si1 (mostly p), and 19% on the half of the atoms that is furthest from the defect.", "bonds_and_near_distances_that_change_most_Å_from_+1_to_0": ["Sn1–H1 1.845 → 1.933", "Si4–Sn1 2.517 → 2.496", "Si3–Sn1 2.517 → 2.495", "Si1–H1 1.529 → 1.510", "Si7–Si2 2.356 → 2.340", "Si6–Si8 2.353 → 2.338"], "columns": "atom | place at x = 0, in Å from the defect's middle | move to x = 1, in Å | moments at x = 0 and 1, in μB", "nearest_atoms": ["H1 | 0.61 -0.33 -0.61 | -0.21 -0.32 0.21 | 0.00 0.01", "Sn1 | -0.61 0.33 0.61 | -0.11 0.14 0.11 | 0.00 0.18", "Si1 | 1.29 -1.52 -1.29 | -0.02 -0.01 0.02 | 0.00 0.06", "Si2 | -1.84 -1.47 1.84 | -0.01 0.02 0.01 | 0.00 0.02", "Si3 | -1.85 1.59 -1.18 | 0.01 0.00 -0.02 | 0.00 0.02", "Si4 | 1.18 1.59 1.85 | 0.02 0.00 -0.01 | 0.00 0.02", "Si5 | 2.50 0.07 -2.51 | -0.04 0.01 0.04 | 0.00 0.01", "Si6 | 2.45 -2.70 0.35 | 0.02 -0.02 -0.03 | 0.00 0.01", "Si7 | -3.10 0.07 3.10 | -0.01 -0.01 0.01 | 0.00 0.02", "Si8 | 3.79 -4.04 -1.05 | 0.01 -0.02 0.00 | 0.00 0.01"]}, "curves_in_HSE06": {"columns": "x | Q in u½Å | the cell's energy in eV above its own minimum, of Sn_Si–H_i(+1) | of Sn_Si–H_i(0). Brackets mark a point that the curve leaves out, as one charge's electrons are changing their state there or before it, and a dash one that wasn't obtained.", "points": ["-2.74 | -6.53 | 1.421 | –", "-2.05 | -4.90 | 0.761 | –", "-1.37 | -3.27 | 0.290 | (0.399)", "-0.68 | -1.63 | 0.056 | (0.155)", "0.00 | 0.00 | 0.000 | 0.059", "0.25 | 0.60 | 0.005 | 0.037", "0.50 | 1.19 | 0.019 | 0.019", "0.75 | 1.79 | 0.042 | 0.006", "1.00 | 2.39 | 0.077 | 0.000", "1.68 | 4.02 | 0.275 | 0.072", "2.37 | 5.65 | 0.710 | 0.371", "3.05 | 7.29 | 1.416 | 0.944", "3.74 | 8.92 | (2.317) | 1.729"]}, "host_crystal": {"primitive_cell_Å": ["0.0000 2.7221 -2.7221", "-2.7221 -2.7221 0.0000", "0.0000 2.7221 2.7221"], "supercell_matrix": [[-3, -6, -3], [-3, 0, 3], [-3, 0, -3]], "nearest_image_Å": 16.3, "means_over_directions_in_HSE06": {"optical_permittivity": 11.22, "static_permittivity": 11.2}, "masses_of_one_band_and_valley_in_HSE06": {"electron": {"density_of_states": 0.32, "harmonic_mean": 0.26}, "hole": {"density_of_states": 0.57, "harmonic_mean": 0.22}}}, "notes_on_the_results": {"notes_with_values_in_HSE06_unless_they_name_another_method": ["This Sn_Si–H_i(0) lies 0.26 eV above the lowest that was found at that charge, and so is metastable. The level between the two charges' lowest states is at 0.80 eV from the valence band's edge.", "Sn_Si–H_i(0) is never the lowest charge (a negative U), by at least 0.11 eV: +1 and -1 are equal at 0.69 eV from the valence band's edge."]}, "run_times": ["HSE06 relaxation and search for lower electronic states in our DFT code, 4 runs (217 atoms): 38 to 54 s each on one H200.", "HSE06 in our DFT code: both charges' relaxations, the points of both curves, and the searches for lower electronic states (217 atoms): 454 s on one H200.", "HSE06 relaxation of the perfect supercell, and band edges in the primitive cell, in our DFT code (216 atoms): 28 s on one H200.", "HSE06 electron–phonon couplings with the band edges in our DFT code (217 atoms): 649 s on one H200.", "DD-r²SCAN in our DFT code: both charges' relaxations, the points of both curves, and the searches for lower electronic states (217 atoms): 733 s on one H200.", "DD-r²SCAN relaxation of the perfect supercell, and band edges in the primitive cell, in our DFT code (216 atoms): 21 s on one H200.", "HISS in our DFT code: both charges' relaxations, the points of both curves, and the searches for lower electronic states (217 atoms): 484 s on one H200.", "HISS relaxation of the perfect supercell, and band edges in the primitive cell, in our DFT code (216 atoms): 29 s on one H200.", "r²SCAN in our DFT code: both charges' relaxations, the points of both curves, and the searches for lower electronic states (217 atoms): 2,429 s on 32 vCPUs (AMD EPYC).", "r²SCAN relaxation of the perfect supercell, and band edges in the primitive cell, in our DFT code (216 atoms): 48 s on 32 vCPUs (AMD EPYC)."]}